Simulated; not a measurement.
{"formula": "Cr3O8", "space_group": "C2/m", "property": "band gap and magnetic moments under pressure", "method": {"name": "r²SCAN+U+rVV10 (U = 1 eV on Cr), from cells of slightly less and more volume with the shape and atoms relaxed, at 0 K", "program": "dft", "known_error": "In our tests of r²SCAN on nine mostly stiff crystals without moments, the gap's dE/d ln V was on average 1.0 eV from the measured one and its dE/dP 7 meV per GPa, though a soft crystal's error per GPa can be many times that, and those tests say nothing of a magnet's slopes."}, "notes": ["Its molecules, chains or layers are only weakly bound to one another, so the modulus, and any slope per GPa, is rough.", "The remaining notes are on the crystal's structure and ground state.", "r²SCAN+U+rVV10 can choose the wrong magnetic order, or give one to a crystal that really has none."], "caution": "Some of these results are doubtful; see the notes after them.", "values": {"gap_slope_with_pressure_meV_per_GPa": -14.3, "gap_slope_with_log_volume_eV": 0.37, "least_direct_gap_slope_with_log_volume_eV": 0.24, "log_moment_slope_with_log_volume": 0.02, "hydrostatic_bulk_modulus_GPa": 25.7}, "structure": {"cell": {"a": 8.709, "b": 5.363, "c": 5.848, "beta": 89.1}, "sites": [["Cr", "2a", 0, 0, 0], ["Cr", "4i", 0.3539, 0, 0.259], ["O", "4i", 0.2157, 0, 0.0717], ["O", "4i", 0.2902, 0, 0.5103], ["O", "8j", 0.035, 0.2451, 0.7798]], "relaxed_in": "r²SCAN+U+rVV10 (U = 1 eV on Cr)", "starting_structure": "a calculated one from the Materials Project"}, "ground_state": {"method": "r²SCAN+U+rVV10", "program": "dft", "energy_above_hull_meV_per_atom": 99, "band_gap_eV": 0.85, "magnetic_order": "antiferromagnetic"}, "notes_on_the_results": {"notes": ["With 2% less and more volume (steps of 0.02 in ln V), and the shape and atoms relaxed, in the same magnetic order, the pressure changes by +0.58 and −0.45 GPa, which is a bulk modulus of 25.7 GPa. Each 1% of volume changes a by 0.12%, b by 0.05% and c by 0.82%, and the angles too.", "The r²SCAN+U+rVV10 gap changes by −8 meV when squeezed and by +7 meV when stretched, so dE/d ln V is 0.37 eV and dE/dP is −14.3 meV per GPa.", "The least direct gap changes by −5 meV when squeezed and by +5 meV when stretched, so its dE/d ln V is 0.24 eV and its dE/dP is −9.5 meV per GPa.", "The integral of the spin density's size, which is 0.22 μB per atom, changes by −0.05% when squeezed and by +0.04% when stretched, so d ln m/d ln V is 0.02.", "A slope of under 1 eV in the volume is within the method's error, so even its sign is unsure.", "The remaining notes are on the crystal's structure and ground state.", "The crystal's relaxation moved far from the starting structure.", "Another structure of this formula, one from Alexandria in space group Pnnm, lies 7 meV per atom below the crystal.", "In its magnetic order, a distortion shifts atoms by up to 0.01 Å, which is averaged out in the structure that is given.", "In our tests on oxides of tetravalent or pentavalent Cr, so narrow a gap in r²SCAN with a U was typically a quarter of HSE06's. So it may be several times too narrow, though the only one that we could set against measurement was too wide."]}, "run_times": {"this_property": ["r²SCAN+U+rVV10 relaxation in a fixed cell, 9 runs (22 atoms, 150 k-points, spin-polarised): from 31 s (1 step) to 89 s (6 steps) on 16 vCPUs (AMD EPYC), summing to 9.1 min.", "r²SCAN+U+rVV10 single point with band energies, 3 runs (22 atoms, 150 k-points, spin-polarised): from 26 s (bands at 60 k-points) to 31 s (bands at 84 k-points) on 16 vCPUs (AMD EPYC), summing to 84 s.", "Together these used 2.8 vCPU-hours."]}}